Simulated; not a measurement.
{"formula": "Cu2GeS3", "space_group": "Imm2", "property": "pair of antisites", "of": {"defect": "Cu and Ge on each other's sites", "charge": 0}, "method": {"name": "r²SCAN supercell, relaxed in a fixed cell", "program": "dft", "known_error": "It wasn't checked against measurement; in seven tests a larger cell changed it by up to 0.34 eV, and may change it by more where the two atoms aren't neighbours or leave their sites."}, "notes": ["Two nearby atoms of unlike elements, from among Cu and Ge, were exchanged in a supercell of 54 atoms that repeats every 11.1 Å, and all atoms were relaxed in the fixed cell.", "The remaining notes are on the crystal's structure and ground state.", "r²SCAN puts Cu's and Ag's filled d levels too high, so such a compound's gap is typically 0.6 to 1.1 eV too narrow, and can close."], "structure": {"cell": {"a": 3.748, "b": 11.105, "c": 5.277}, "sites": [["Cu", "4d", 0, 0.3334, 0], ["Ge", "2a", 0, 0, 0.0304], ["S", "2b", 0, 0.5, 0.2591], ["S", "4d", 0, 0.1678, 0.2562]], "relaxed_in": "r²SCAN", "starting_structure": "a calculated one from the Materials Project"}, "values": {"energy_to_exchange_two_nearby_atoms_eV": 1.58}, "ground_state": {"method": "r²SCAN", "program": "dft", "energy_above_hull_meV_per_atom": 11, "magnetic_order": "none"}, "notes_on_the_results": {"notes": ["The cheapest pair is Cu–Ge (3.62 Å), whose exchange takes 1.58 eV.", "The mean distance to the atoms that were nearest to each site goes from 2.28 to 2.33 Å with Ge on Cu's site (4 S, which end at 2.20 to 2.42 Å) and from 2.29 to 2.27 Å with Cu on Ge's site (4 S).", "A learned potential (PET-OMat) gave DFT its first guesses, and found no other low minimum by pushing the atoms around this pair, leaving aside any in which it goes back. Also relaxed: Cu–Ge (3.71 Å), 0.02 eV higher; Cu–Ge (3.84 Å), 0.53 eV higher."]}, "run_times": {"this_property": ["The learned potential PET-OMat, relaxations of a supercell with an antisite pair (54 atoms, 3 defect positions): 38 s on 16 vCPUs (AMD EPYC).", "r²SCAN relaxation in a fixed cell, 4 runs (54 atoms, 16 k-points): from 50 s (5 steps) to 77 s (7 steps) on 16 vCPUs (AMD EPYC), summing to 4.2 min.", "r²SCAN single point, 8 runs (54 atoms): from 54 s (16 k-points, spin-polarised) to 3.6 min (144 k-points) on 16 vCPUs (AMD EPYC), summing to 14 min.", "r²SCAN single point, 2 runs (6 atoms): 7 s (144 k-points) and 27 s (1,296 k-points) on 4 vCPUs (AMD EPYC).", "Together these used 5.0 vCPU-hours.", "Its runs, timed or not, include those on the perfect crystal."]}}